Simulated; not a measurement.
{"formula": "Na3ErV2O8", "space_group": "P2_1/c", "property": "phonon spectrum", "method": {"name": "harmonic phonons by finite displacements in r²SCAN", "program": "Our DFT code for the forces and phonopy 4.13 for the interpolation, with our own scripts for the force constants and sums", "known_error": "In our tests of r²SCAN, 11 of 136 crystals with a measured structure had an imaginary mode, and in 7 crystals whose lowest mode was at 20i to 73i cm⁻¹, VASP's lay within 9 cm⁻¹ of it."}, "notes": ["The force constants are from frozen waves at 8 distinct wavevectors, on a superlattice that is at least 10 Å across.", "The LO–TO splitting is from Born charges and ε∞ found by perturbation theory in our DFT code with r²SCAN.", "The optical frequencies at Γ are without the shift of the longitudinal modes.", "The zone's boundary is listed only where a wave doubles the cell.", "The dispersion's lines are in the reciprocal axes of the conventional cell, and run from Γ up to the wave that doubles the primitive cell. A point with * is interpolated, which is least sure for the lowest branches, and can make a real mode imaginary. At ζ = 0 the longitudinal modes have their shift for that direction.", "A negative frequency is an imaginary one.", "Wavevectors q are in the reciprocal axes of the conventional cell.", "Our tests of these vibrations against measurement had no crystal with a partly filled 4f shell in the core.", "The remaining notes are on the crystal's structure and ground state.", "Er is calculated as trivalent, with its 4f electrons held in the core, so their moment and levels are left out. Its PAW file is pslibrary's, regenerated with an added f projector that was set by agreement with VASP.", "The gap in r²SCAN is usually too narrow, but the 4f levels that are left out, above all Pr's and Tb's, can really lie inside a wide gap, and make the real one narrower still."], "caution": "Some of these results are doubtful; see the notes after them.", "structure": {"cell": {"a": 5.466, "b": 9.702, "c": 8.77, "beta": 125.48}, "sites": [["Na", "2a", 0, 0, 0], ["Na", "4e", 0.3013, 0.1416, 0.793], ["Er", "2d", 0.5, 0, 0.5], ["V", "4e", 0.2063, 0.6824, 0.2227], ["O", "4e", 0.1373, 0.1309, 0.4705], ["O", "4e", 0.1957, 0.6418, 0.758], ["O", "4e", 0.2658, 0.5986, 0.4064], ["O", "4e", 0.4897, 0.6379, 0.199]], "relaxed_in": "r²SCAN", "starting_structure": "a calculated one from the Materials Project"}, "values": {"has_imaginary_modes": true, "most_imaginary_frequency_cm-1": -35, "most_imaginary_at": "q = (1/2, 1/2, 1/2)", "highest_frequency_cm-1": 969, "optical_frequencies_at_gamma_cm-1": [-25, -10, 64, 79, 82, 84, 88, 89, 91, 108, 122, 130, 134, 135, 141, 141, 145, 147, 151, 156, 160, 163, 171, 173, 178, 183, 194, 194, 199, 201, 205, 215, 216, 218, 227, 234, 239, 241, 246, 256, 269, 276, 278, 287, 291, 334, 348, 354, 357, 372, 373, 376, 377, 384, 390, 395, 401, 408, 410, 421, 424, 426, 429, 433, 439, 757, 758, 763, 775, 782, 783, 790, 820, 829, 844, 856, 906, 918, 927, 930, 959], "highest_longitudinal_frequency_at_gamma_cm-1": 969, "frequencies_at_zone_boundary_cm-1": {"q = (1/2, 1/2, 1/2)": [-35, -35, 62, 62, 69, 69, 87, 87, 87, 87, 107, 107, 116, 116, 126, 126, 131, 131, 134, 134, 147, 147, 154, 154, 170, 170, 173, 173, 190, 190, 197, 197, 212, 212, 223, 223, 227, 227, 229, 229, 252, 252, 258, 258, 266, 266, 284, 284, 339, 339, 357, 357, 374, 374, 375, 375, 379, 379, 393, 393, 408, 408, 412, 412, 425, 425, 459, 459, 768, 768, 775, 775, 800, 800, 836, 836, 840, 840, 886, 886, 939, 939, 943, 943], "q = (1/2, 0, 1/2)": [-33, -33, 69, 69, 73, 73, 81, 81, 92, 92, 106, 106, 111, 111, 122, 122, 127, 127, 133, 133, 150, 150, 164, 164, 166, 166, 178, 178, 182, 182, 201, 201, 214, 214, 216, 216, 226, 226, 235, 235, 256, 256, 258, 258, 271, 271, 276, 276, 346, 346, 353, 353, 367, 367, 374, 374, 383, 383, 393, 393, 405, 405, 414, 414, 427, 427, 458, 458, 763, 763, 781, 781, 799, 799, 836, 836, 840, 840, 889, 889, 935, 935, 946, 946], "q = (1/2, 0, 0)": [-26, 26, 74, 75, 79, 85, 93, 98, 100, 102, 103, 104, 108, 125, 127, 132, 134, 136, 140, 142, 146, 151, 163, 165, 167, 169, 169, 180, 183, 185, 185, 191, 196, 201, 202, 212, 214, 222, 237, 248, 253, 256, 258, 262, 264, 267, 282, 286, 348, 351, 355, 365, 369, 371, 374, 376, 379, 386, 393, 393, 400, 403, 411, 416, 421, 423, 448, 458, 766, 771, 772, 774, 788, 807, 829, 834, 845, 851, 888, 904, 916, 936, 946, 946], "q = (1/2, 1/2, 0)": [-12, -12, 73, 73, 79, 79, 85, 85, 96, 96, 104, 104, 121, 121, 125, 125, 135, 135, 143, 143, 160, 160, 165, 165, 169, 169, 177, 177, 184, 184, 188, 188, 198, 198, 210, 210, 228, 228, 232, 232, 247, 247, 253, 253, 273, 273, 281, 281, 349, 349, 353, 353, 372, 372, 376, 376, 387, 387, 394, 394, 397, 397, 416, 416, 426, 426, 454, 454, 764, 764, 778, 778, 794, 794, 830, 830, 850, 850, 896, 896, 925, 925, 947, 947], "q = (0, 1/2, 0)": [-6, -6, 50, 50, 52, 52, 78, 78, 86, 86, 106, 106, 117, 117, 125, 125, 142, 142, 143, 143, 147, 147, 160, 160, 165, 165, 169, 169, 184, 184, 194, 194, 204, 204, 212, 212, 226, 226, 237, 237, 260, 260, 270, 270, 281, 281, 294, 294, 343, 343, 355, 355, 374, 374, 380, 380, 390, 390, 392, 392, 418, 418, 420, 420, 427, 427, 434, 434, 765, 765, 769, 769, 787, 787, 826, 826, 845, 845, 890, 890, 926, 926, 956, 956], "q = (0, 1/2, 1/2)": [18, 18, 53, 53, 67, 67, 95, 95, 102, 102, 105, 105, 118, 118, 126, 126, 140, 140, 151, 151, 158, 158, 161, 161, 167, 167, 174, 174, 180, 180, 194, 194, 201, 201, 211, 211, 217, 217, 228, 228, 249, 249, 267, 267, 272, 272, 292, 292, 339, 339, 358, 358, 373, 373, 382, 382, 383, 383, 402, 402, 408, 408, 419, 419, 424, 424, 444, 444, 763, 763, 776, 776, 781, 781, 815, 815, 850, 850, 882, 882, 937, 937, 954, 954], "q = (0, 0, 1/2)": [18, 18, 56, 56, 68, 68, 86, 86, 97, 97, 115, 115, 126, 126, 128, 128, 135, 135, 140, 140, 155, 155, 162, 162, 173, 173, 174, 174, 179, 179, 191, 191, 202, 202, 210, 210, 214, 214, 234, 234, 250, 250, 266, 266, 276, 276, 293, 293, 339, 339, 358, 358, 376, 376, 378, 378, 388, 388, 398, 398, 409, 409, 416, 416, 432, 432, 439, 439, 758, 758, 774, 774, 786, 786, 813, 813, 850, 850, 882, 882, 937, 937, 957, 957]}, "dispersion_cm-1": {"(ζ, 0, 0)": {"ζ = 0": [-25, 0, 0, 0, 50, 64, 79, 84, 84, 88, 90, 91, 108, 122, 133, 134, 135, 141, 141, 145, 147, 151, 159, 163, 164, 171, 173, 178, 183, 194, 196, 199, 201, 215, 216, 218, 227, 234, 234, 239, 242, 246, 269, 276, 276, 278, 288, 291, 334, 348, 356, 357, 372, 373, 376, 381, 389, 390, 395, 401, 408, 412, 421, 424, 426, 432, 433, 439, 757, 763, 774, 782, 783, 790, 808, 829, 844, 856, 904, 906, 919, 927, 930, 959], "ζ = 1/4*": [-30, 17, 46, 56, 74, 76, 76, 89, 91, 100, 109, 113, 116, 116, 127, 127, 128, 131, 141, 142, 146, 151, 154, 158, 164, 166, 176, 180, 188, 190, 193, 196, 204, 208, 212, 218, 222, 226, 228, 247, 251, 252, 266, 268, 270, 276, 280, 287, 344, 347, 353, 358, 372, 372, 376, 379, 384, 390, 391, 396, 403, 408, 408, 411, 423, 435, 445, 449, 762, 766, 775, 778, 792, 793, 830, 832, 840, 850, 893, 904, 916, 933, 934, 955], "ζ = 1/3*": [-32, 15, 61, 72, 78, 80, 81, 93, 93, 104, 107, 114, 115, 120, 123, 127, 129, 132, 142, 143, 149, 149, 156, 157, 163, 167, 175, 182, 182, 189, 192, 195, 202, 203, 208, 212, 221, 223, 232, 249, 254, 254, 261, 264, 266, 272, 280, 286, 348, 348, 353, 361, 371, 372, 373, 379, 383, 389, 392, 394, 405, 405, 407, 407, 424, 431, 446, 454, 764, 769, 774, 776, 792, 799, 830, 834, 843, 849, 889, 904, 916, 935, 938, 953], "ζ = 1/2": [-26, 26, 74, 75, 79, 85, 93, 98, 100, 102, 103, 104, 108, 125, 127, 132, 134, 136, 140, 142, 146, 151, 163, 165, 167, 169, 169, 180, 183, 185, 185, 191, 196, 201, 202, 212, 214, 222, 237, 248, 253, 256, 258, 262, 264, 267, 282, 286, 348, 351, 355, 365, 369, 371, 374, 376, 379, 386, 393, 393, 400, 403, 411, 416, 421, 423, 448, 458, 766, 771, 772, 774, 788, 807, 829, 834, 845, 851, 888, 904, 916, 936, 946, 946]}, "(0, ζ, 0)": {"ζ = 0": [-10, -8, 0, 0, 0, 68, 79, 82, 84, 88, 89, 91, 110, 122, 130, 134, 135, 141, 145, 147, 151, 156, 159, 160, 163, 171, 173, 180, 183, 194, 194, 199, 203, 205, 215, 218, 225, 227, 234, 239, 241, 256, 261, 275, 278, 287, 291, 302, 334, 351, 354, 357, 373, 373, 377, 377, 384, 390, 395, 401, 410, 410, 424, 426, 426, 429, 433, 439, 758, 763, 775, 776, 783, 790, 820, 827, 844, 856, 870, 906, 918, 930, 953, 959], "ζ = 1/4*": [-8, -7, 27, 28, 48, 65, 70, 80, 81, 89, 97, 98, 112, 124, 127, 133, 136, 139, 145, 147, 149, 150, 161, 161, 163, 168, 169, 175, 184, 186, 194, 196, 204, 206, 211, 218, 222, 229, 234, 238, 250, 261, 264, 274, 277, 285, 291, 300, 336, 350, 353, 357, 373, 374, 377, 379, 386, 390, 392, 398, 413, 414, 422, 424, 426, 428, 433, 437, 760, 765, 772, 773, 785, 789, 822, 827, 844, 850, 878, 901, 921, 929, 954, 958], "ζ = 1/2": [-6, -6, 50, 50, 52, 52, 78, 78, 86, 86, 106, 106, 117, 117, 125, 125, 142, 142, 143, 143, 147, 147, 160, 160, 165, 165, 169, 169, 184, 184, 194, 194, 204, 204, 212, 212, 226, 226, 237, 237, 260, 260, 270, 270, 281, 281, 294, 294, 343, 343, 355, 355, 374, 374, 380, 380, 390, 390, 392, 392, 418, 418, 420, 420, 427, 427, 434, 434, 765, 765, 769, 769, 787, 787, 826, 826, 845, 845, 890, 890, 926, 926, 956, 956]}, "(0, 0, ζ)": {"ζ = 0": [-25, 0, 0, 0, 34, 64, 79, 82, 84, 88, 91, 92, 108, 122, 132, 134, 135, 141, 141, 145, 147, 151, 157, 159, 167, 171, 173, 178, 183, 194, 195, 199, 201, 214, 215, 216, 227, 234, 235, 239, 242, 246, 262, 269, 276, 278, 291, 301, 334, 348, 354, 357, 372, 373, 376, 378, 385, 390, 395, 401, 408, 421, 424, 424, 426, 433, 433, 439, 757, 763, 764, 782, 783, 790, 793, 829, 844, 856, 867, 906, 927, 930, 959, 961], "ζ = 1/4*": [-17, 29, 34, 37, 55, 65, 80, 85, 92, 96, 100, 110, 113, 124, 125, 133, 137, 138, 141, 145, 149, 154, 155, 156, 169, 170, 173, 179, 181, 191, 191, 199, 203, 212, 213, 214, 216, 226, 230, 237, 246, 249, 265, 269, 276, 277, 290, 298, 334, 344, 356, 357, 371, 376, 378, 384, 387, 388, 393, 401, 409, 412, 420, 421, 427, 432, 434, 443, 757, 760, 768, 779, 784, 789, 799, 824, 847, 853, 872, 896, 932, 933, 958, 960], "ζ = 1/2": [18, 18, 56, 56, 68, 68, 86, 86, 97, 97, 115, 115, 126, 126, 128, 128, 135, 135, 140, 140, 155, 155, 162, 162, 173, 173, 174, 174, 179, 179, 191, 191, 202, 202, 210, 210, 214, 214, 234, 234, 250, 250, 266, 266, 276, 276, 293, 293, 339, 339, 358, 358, 376, 376, 378, 378, 388, 388, 398, 398, 409, 409, 416, 416, 432, 432, 439, 439, 758, 758, 774, 774, 786, 786, 813, 813, 850, 850, 882, 882, 937, 937, 957, 957]}}, "density_of_states": {"bin_width_cm-1": 50, "percent_of_modes": [1, 9, 13, 13, 10, 9, 2, 12, 8, 1, 0, 0, 0, 0, 0, 7, 4, 3, 4, 1], "percent_imaginary": 1.8}, "mean_frequency_cm-1": null, "zero_point_energy_meV_per_atom": null, "vibrational_entropy_J_per_K_mol_atoms": null, "isochoric_heat_capacity_J_per_K_mol_atoms": null}, "ground_state": {"method": "r²SCAN", "program": "our DFT code", "energy_above_hull_meV_per_atom": 0, "magnetic_order_without_4f_moments": "none"}, "notes_on_the_results": {"notes": ["There are imaginary modes at 6 of the 8 wavevectors that were calculated. The lowest calculated mode is 35i cm⁻¹ at q = (1/2, 1/2, 1/2). It has 78% of its kinetic energy on Na and 11% on O. Na moves furthest. So the crystal would distort at 0 K, unless zero-point motion prevents it. Heat can make such a structure stable, which harmonic phonons can't show.", "The sums over the modes don't count as values, since they need every mode to be real. With every imaginary mode, which is 1.8% of all, taken as a real one of the same size, the sums over the zone give a mean frequency of 348 cm⁻¹, a zero-point energy of 64.8 meV per atom, and at 298 K an entropy of 23.4 and a heat capacity of 19.3 J/(K·mol of atoms). The lowest gap in the spectrum runs from 306 to 334 cm⁻¹."]}, "run_times": {"this_property": ["Our DFT code, r²SCAN single point (28 atoms, 32 k-points): 32 s on 4 vCPUs (AMD EPYC).", "Our DFT code, r²SCAN single point, 198 runs: from 7 s (28 atoms, 32 k-points) to 33 s (56 atoms, 16 k-points) on 16 vCPUs (AMD EPYC), summing to 66 min.", "Our DFT code, r²SCAN DFPT permittivity and Born charges with their ground state (28 atoms, 36 k-points): 3.3 min on 16 vCPUs (AMD EPYC).", "phonopy, phonon spectrum and thermal properties from given force constants (28 atoms): 9 s on 4 vCPUs (AMD EPYC).", "phonopy, phonon density of states from given force constants (28 atoms): 3 s on 4 vCPUs (AMD EPYC).", "phonopy, phonon dispersion from given force constants (28 atoms): 2 s on 4 vCPUs (AMD EPYC).", "Together these used 19 vCPU-hours."]}}